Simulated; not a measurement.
{"formula": "FeGeO3", "space_group": "C2/c", "property": "band gap and magnetic moments under pressure", "method": {"name": "r²SCAN+U (U = 2.5 eV on Fe), from cells of slightly less and more volume with the shape and atoms relaxed, at 0 K", "program": "dft", "known_error": "In our tests of r²SCAN on nine mostly stiff crystals without moments, the gap's dE/d ln V was on average 1.0 eV from the measured one and its dE/dP 7 meV per GPa, though a soft crystal's error per GPa can be many times that, and those tests say nothing of a magnet's slopes."}, "notes": ["The remaining notes are on the crystal's structure and ground state.", "A crystal with this formula and space group has been made, but this one began from another, predicted structure, and needn't have the same arrangement of atoms.", "In our tests on oxides, the gap in r²SCAN with a U missed measured ones by 0.5 eV on average, and was about as often too wide as too narrow.", "r²SCAN+U can choose the wrong magnetic order, or give one to a crystal that really has none."], "values": {"gap_slope_with_pressure_meV_per_GPa": -25.0, "gap_slope_with_log_volume_eV": 2.38, "least_direct_gap_slope_with_log_volume_eV": 2.32, "log_moment_slope_with_log_volume": 0.01, "hydrostatic_bulk_modulus_GPa": 95.2}, "measured": ["Measured on FeGeO3 (phase not stated): bulk modulus 90 GPa."], "structure": {"cell": {"a": 10.421, "b": 9.14, "c": 5.592, "beta": 111.78}, "sites": [["Fe", "4e", 0, 0.0933, 0.25], ["Fe", "4e", 0, 0.7342, 0.25], ["Ge", "8f", 0.2089, 0.4087, 0.2066], ["O", "8f", 0.1118, 0.09, 0.6607], ["O", "8f", 0.1158, 0.2471, 0.1402], ["O", "8f", 0.1441, 0.4703, 0.8805]], "relaxed_in": "r²SCAN+U (U = 2.5 eV on Fe)", "starting_structure": "a calculated one from the Alexandria database"}, "ground_state": {"method": "r²SCAN+U", "program": "dft", "energy_above_hull_meV_per_atom": 39, "band_gap_eV": 1.38, "magnetic_order": "antiferromagnetic"}, "notes_on_the_results": {"notes": ["With 2% less and more volume (steps of 0.02 in ln V), and the shape and atoms relaxed, in the same magnetic order, the pressure changes by +1.78 and −2.03 GPa, which is a bulk modulus of 95.2 GPa. Each 1% of volume changes a by 0.55%, b by 0.46% and c by 0.24%, and the angles too.", "The r²SCAN+U gap changes by −46 meV when squeezed and by +49 meV when stretched, so dE/d ln V is 2.38 eV and dE/dP is −25.0 meV per GPa.", "The least direct gap changes by −45 meV when squeezed and by +47 meV when stretched, so its dE/d ln V is 2.32 eV and its dE/dP is −24.4 meV per GPa.", "The integral of the spin density's size, which is 0.80 μB per atom, changes by −0.01% when squeezed and by +0.03% when stretched, so d ln m/d ln V is 0.01.", "The remaining notes are on the crystal's structure and ground state.", "Another structure of this formula, a measured one (COD 9016139) in space group C2/c too but with its atoms arranged differently, lies 31 meV per atom below the crystal."]}, "run_times": {"this_property": ["r²SCAN+U relaxation in a fixed cell, 9 runs (40 atoms, 72 k-points, spin-polarised): from 81 s (4 steps) to 2.4 min (6 steps) on 16 vCPUs (AMD EPYC), summing to 17 min.", "r²SCAN+U single point with band energies, 3 runs (40 atoms, 72 k-points, spin-polarised): from 61 s (bands at 29 k-points) to 82 s (bands at 57 k-points) on 16 vCPUs (AMD EPYC), summing to 3.5 min.", "Together these used 5.5 vCPU-hours."]}}